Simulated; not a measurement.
{"formula": "In6TeO12", "space_group": "R-3", "property": "surface energy and band edges", "of": {"face": "(2 1 -3 4)", "termination": "In2O4 (out of In6TeO10), with O at 1.35 Å, In4TeO6 (out of In6TeO10) at 1.79 Å and O at 2.17 Å beneath it as cut"}, "method": {"name": "r²SCAN on a slab", "program": "dft"}, "notes": ["The cut isn't flat, but goes round some atoms.", "The cut breaks 21.8 In–O (2.23 to 2.25 Å) bonds per nm², for the two new faces together.", "The slab is bare and stoichiometric. A learned potential (PET-OMat) chose its cut and starting positions, from which r²SCAN relaxed it, with its middle held.", "The values leave out spin–orbit coupling.", "The remaining notes are on the crystal's structure and ground state.", "The gap of an oxide of Zn, Cd, In or tetravalent Sn in r²SCAN is often half the real one."], "caution": "Some of these results are doubtful; see the notes after them.", "structure": {"cell": {"a": 9.479, "c": 9.016}, "sites": [["In", "18f", 0.0361, 0.2507, 0.6447], ["Te", "3a", 0, 0, 0], ["O", "18f", 0.0221, 0.2207, 0.3962], ["O", "18f", 0.0272, 0.1839, 0.8842]], "relaxed_in": "r²SCAN", "starting_structure": "a calculated one from the Materials Project", "slab": {"atoms": 171, "thickness_A": 16.4, "surface_cell": {"a": 6.24, "b": 20.63, "gamma": 95.3}}}, "values": {"surface_energy_J_per_m2": null, "ionisation_energy_eV": null, "electron_affinity_eV": null}, "ground_state": {"method": "r²SCAN", "program": "dft", "energy_above_hull_meV_per_atom": 4, "magnetic_order": "none"}, "notes_on_the_results": {"notes": ["More than 3.5 Å below the face, neighbouring atoms move 0.5 Å against each other as the slab relaxes, so it may no longer be a piece of this crystal. So its figures are unreliable, and none is given as a value."], "on_the_method": {"known_error": "None applies, since it gives no value."}}, "run_times": {"this_property": ["The learned potential PET-OMat, first guess at the structure, which DFT may not use (19 atoms): 10 s on 4 vCPUs (AMD EPYC).", "The learned potential PET-OMat, screening and relaxations of candidate slabs, 3 runs (at most 128 atoms): from 1.9 min (1 face) to 8.4 min (14 faces) on 16 vCPUs (AMD EPYC), summing to 13 min.", "r²SCAN relaxation in a fixed cell, 8 runs (cell with vacuum): from 18 s (38 atoms, 9 k-points, 6 steps) to 4.4 min (171 atoms, 8 k-points, 6 steps) on 16 vCPUs (AMD EPYC), summing to 10 min.", "r²SCAN single point, 11 runs: from 16 s (19 atoms, 190 k-points) to 2.6 min (171 atoms, 10 k-points, cell with vacuum) on 16 vCPUs (AMD EPYC), summing to 9.1 min.", "r²SCAN single point, 4 runs: from 13 s (19 atoms, 4×4×4 k-mesh) to 46 s (19 atoms, 72 k-points) on 4 vCPUs (AMD EPYC), summing to 1.8 min.", "r²SCAN single point with band energies, 4 runs (cell with vacuum): from 47 s (57 atoms, 16 k-points, bands at 20 k-points) to 6.7 min (171 atoms, 10 k-points, bands at 11 k-points) on 16 vCPUs (AMD EPYC), summing to 11 min.", "r²SCAN single point with band energies (19 atoms, 54 k-points, bands at 1 k-point): 12 s on 4 vCPUs (AMD EPYC).", "HSE06 single point with band energies (19 atoms, 54 k-points, bands at 2 k-points): 46 s on 16 vCPUs (AMD EPYC).", "HSE06 single point, 2 runs (4 k-points, cell with vacuum): 4.3 min (38 atoms) and 17 min (76 atoms) on 16 vCPUs (AMD EPYC).", "HSE06 single point (114 atoms, 3 k-points, cell with vacuum): 1.7 h on 32 vCPUs (AMD EPYC).", "Together these used 73 vCPU-hours.", "These runs were for 4 cuts of its faces together."]}}